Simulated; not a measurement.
{"formula": "HfTiMn", "space_group": "Amm2", "property": "orbital make-up of the electronic states", "method": {"name": "r²SCAN, with Löwdin's projections of the states", "program": "our DFT code", "known_error": "In our tests on 61 crystals, our DFT code and VASP agreed within 0.05 eV on a centre and 1 point on a share nine times in ten, but another choice of orbitals often changes a share by 10 to 60% of itself, and typically moves a centre by 0.1 eV, or by 0.3 for an early metal's d and 0.7 for a metal's p."}, "notes": ["Our DFT code projects the states on free atoms' orbitals, made orthogonal by Löwdin's method, and our own script averages over energy, so counts and shares are approximate.", "A shell's centre is the mean energy of the middle 80% of its filled states, over all its element's atoms, and its marks are the means around their 10% and 90% points. Its count includes its share of the bonds, so a formally empty shell has one too.", "Energies are from the Fermi level, and states are counted down to −12 eV, or −17 for Hf 5d and Ti 3d. A shell may have gaps between its marks, so its centre is a mean and needn't be a level. Weight in a distant band can pull a mark far out, and the centre too.", "Densities of states are of both spins, and are converged to about 5%, except beside narrow peaks and in dips. Those at the Fermi level are averaged over about 0.1 eV, so beside a steep edge they take in its tail.", "The rest of the states lies in shells that aren't named, such as most elements' outer s, or in no orbital, as between the atoms. Most metals' empty p shells aren't projected on, so their neighbours' counts and shares take in part of that weight.", "These states are calculated without spin–orbit coupling, which would split Hf 5d.", "The remaining notes are on the crystal's structure and ground state.", "r²SCAN can give a metal moments that are too large, or that the real one lacks, and can choose the wrong order.", "r²SCAN's large moments on Mn made several metals' volumes over 5% too large in our tests."], "structure": {"cell": {"a": 8.646, "b": 5.36, "c": 9.044}, "sites": [["Hf", "4c", 0.1933, 0, 0], ["Hf", "4c", 0.3217, 0, 0.3295], ["Ti", "4c", 0.2566, 0, 0.6538], ["Ti", "4d", 0, 0.2425, 0.2569], ["Mn", "2a", 0, 0, 0.5021], ["Mn", "2b", 0.5, 0, 0.8352], ["Mn", "4e", 0.5, 0.2421, 0.0735]], "relaxed_in": "r²SCAN", "starting_structure": "a calculated one from the Alexandria database"}, "values": {"filled_shells": {"Hf 5d": {"electrons_per_atom": 3.1, "centre_eV": -1.44, "lower_mark_eV": -3.5, "upper_mark_eV": -0.3}, "Ti 3d": {"electrons_per_atom": 3.0, "centre_eV": -1.17, "lower_mark_eV": -3.1, "upper_mark_eV": -0.2}, "Mn 3d": {"electrons_per_atom": 5.7, "centre_eV": -2.53, "lower_mark_eV": -3.7, "upper_mark_eV": -0.7}}, "states_at_the_fermi_level_per_eV_per_atom": 0.99, "mean_states_per_eV_per_atom_in_ranges_from_the_fermi_level": {"−1.5 to 0 eV": 1.31, "−0.3 to 0 eV": 1.32, "0 to 0.3 eV": 0.72, "0 to 1.5 eV": 0.98}, "shares_at_the_fermi_level_percent": {"Ti 3d": 35, "Hf 5d": 28, "Mn 3d": 23, "the rest": 14}, "states_at_the_fermi_level_per_eV_per_atom_of_its_element": {"Hf 5d": 0.84, "Ti 3d": 1.03, "Mn 3d": 0.69}}, "ground_state": {"method": "r²SCAN", "program": "our DFT code", "energy_above_hull_meV_per_atom": 38, "magnetic_order": "ferrimagnetic"}, "notes_on_the_results": {"notes": ["Within 1.5 eV of the Fermi level the density of states, per eV and atom and averaged over about 0.1 eV, is highest (1.80) at −0.70 eV. It stays above half of that from −1.23 to +0.03 eV. Within 1.5 eV of the Fermi level it is lowest (0.63) at the lower end of that range."]}, "run_times": {"this_property": ["Our DFT code, r²SCAN single point with density of states (12 atoms, 256 k-points, 1,568-point k-mesh for the density of states, spin-polarised): 4.2 min on 16 vCPUs (Intel Xeon)."]}}